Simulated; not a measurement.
{"formula": "Ti12AuIn3", "space_group": "P4/mmm", "property": "relaxed structure and formation energy", "method": {"name": "r²SCAN", "program": "dft", "known_error": "On alloys and other crystals with few anions or none in our tests, it missed measured formation enthalpies by 0.05 eV per atom and volumes by 1.5% on average. Its competing phases and elements may have used any of our builds. Put on one zero, their energies agreed within 0.13 meV per atom in nine of ten, but about one magnetic run in fifty ended in another state."}, "notes": ["A learned potential took the relaxation's first steps, and DFT finished it. No distortion of lower symmetry was looked for, except any that an order of spins or orbitals brings, so the crystal may be unstable against one.", "The hull is built from a list of measured and predicted phases of these elements, in the same method. Most of those were relaxed by a learned potential and then loosely by DFT, which in a few left the potential's cell as it was.", "In our tests the cohesive energies of 22 transition metals missed by 0.4 eV per atom on average, and a compound carries its elements' errors in proportion.", "The states at the Fermi level are averaged over about 0.1 eV.", "A label such as Ti1 counts that element's sites, in the structure's order.", "The formation energy is relative to ω-Ti (lower in r²SCAN than its usual form), fcc Au and tetragonal In.", "Our list of phases has no other structure of this formula, so none was compared.", "r²SCAN can give a metal moments that are too large, or that the real one lacks, and can choose the wrong order."], "values": {"formation_energy_eV_per_atom": -0.214, "energy_above_hull_meV_per_atom": 31, "cohesive_energy_eV_per_atom": 4.39, "band_gap_eV": 0.0, "states_at_fermi_level_per_eV_per_atom": 0.57, "unenhanced_sommerfeld_coefficient_mJ_per_K2_per_mol_of_atoms": 1.34, "density_g_per_cm3": 6.34, "volume_Å3_per_atom": 18.27, "magnetic_order": "ferromagnetic", "kind_of_order_is_decided_in_this_method": true, "net_moment_μB_per_formula_unit": 17.39, "dimensions_of_bonding": 3, "is_polar": false, "nearest_neighbours_Å": {"Ti–Au": 2.87, "Ti–Ti": 2.87, "Ti–In": 2.97}, "neighbours": {"Ti1": "8 Ti at 2.87 Å and 4 Au at 2.97 Å [cuboctahedron]", "Ti2, Ti3 and Ti5": "4 In at 2.97 to 2.98 Å and 8 Ti at 2.96 to 2.99 Å [cuboctahedron]", "Ti4": "8 Ti (2 at 2.87, 2 at 2.96 and 4 at 2.97 Å), 2 Au at 2.87 Å and 2 In at 2.98 Å [cuboctahedron]", "Au": "12 Ti (8 at 2.87 and 4 at 2.97 Å) [cuboctahedron]", "In1 and In2": "12 Ti at 2.97 to 2.98 Å [cuboctahedron]"}, "lowest_mixture_of_other_formulas": [{"formula": "Ti3In", "space_group": "I4/mmm", "share_of_atoms": 0.75, "formation_energy_eV_per_atom": -0.197, "structure_is_from": "the Materials Project"}, {"formula": "Ti3Au", "space_group": "Pm-3n", "share_of_atoms": 0.25, "formation_energy_eV_per_atom": -0.387, "structure_is_from": "the Materials Project"}], "energy_above_that_mixture_meV_per_atom": 31}, "structure": {"cell": {"a": 4.199, "c": 16.58}, "sites": [["Ti", "1a", 0, 0, 0], ["Ti", "1b", 0, 0, 0.5], ["Ti", "2g", 0, 0, 0.2439], ["Ti", "4i", 0, 0.5, 0.1177], ["Ti", "4i", 0, 0.5, 0.372], ["Au", "1c", 0.5, 0.5, 0], ["In", "1d", 0.5, 0.5, 0.5], ["In", "2h", 0.5, 0.5, 0.2455]], "relaxed_in": "r²SCAN", "before_relaxation": {"source": "a calculated one from the Alexandria database", "space_group": "P4/mmm", "cell": {"a": 4.134, "c": 16.575}, "sites": [["Ti", "1a", 0, 0, 0], ["Ti", "1b", 0, 0, 0.5], ["Ti", "2g", 0, 0, 0.2454], ["Ti", "4i", 0, 0.5, 0.1213], ["Ti", "4i", 0, 0.5, 0.3741], ["Au", "1c", 0.5, 0.5, 0], ["In", "1d", 0.5, 0.5, 0.5], ["In", "2h", 0.5, 0.5, 0.2469]]}}, "notes_on_the_results": {"notes": ["Its bands and formation energy have no values with spin–orbit coupling, since the run with it ended with other moments than the run without, which may or may not be the coupling's doing. Those runs have no gap, with the coupling or without it."]}, "run_times": {"relaxation_and_ground_state": ["The learned potential PET-MAD, first guess at the structure, which DFT may not use (16 atoms): 12 s on 4 vCPUs (AMD EPYC).", "r²SCAN single point, 2 runs (16 atoms): 18 s (196 k-points, light settings) and 20 s (32 k-points, spin-polarised) on 4 vCPUs (Intel Xeon).", "r²SCAN single point, 35 runs (spin-polarised): from 10 s (16 atoms, 196 k-points, light settings) to 3.3 min (32 atoms, 100 k-points, light settings) on 16 vCPUs, summing to 35 min.", "r²SCAN relaxation, 4 runs (16 atoms, 243 k-points, spin-polarised): from 24 s to 59 s (both of those: 6 steps) on 16 vCPUs, summing to 2.4 min.", "r²SCAN single point, 5 runs (spin-polarised, light settings): from 89 s to 31 min (both of those: 32 atoms, 100 k-points) on 16 vCPUs, summing to 56 min.", "r²SCAN single point with band energies (16 atoms, 726 k-points, bands at 102 k-points, spin-polarised): 46 s on 16 vCPUs (AMD EPYC).", "r²SCAN single point with density of states (16 atoms, 98 k-points, 784-point k-mesh for the density of states, spin-polarised): 22 s on 16 vCPUs (AMD EPYC).", "r²SCAN+SOC single point with density of states (16 atoms, 98 k-points, 784-point k-mesh for the density of states): 94 s on 16 vCPUs (AMD EPYC).", "Together these used 25 vCPU-hours."]}}